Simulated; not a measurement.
{"film": "amorphous In–Ga–Zn oxide (In:Ga:Zn = 3:1:1)", "defect": "two H in an oxygen vacancy", "method": "Plane-wave PAW DFT in VASP 6.6.1, with the potentials In_d, Ga_d_GW, Zn, O and H, at 450 eV, in a periodic amorphous cell of about 72 metal atoms, made self-consistent at the one k-point (¼, ¼, ¼). Each run begins with a rough one in PBEsol, which in a charged cell gives a BRMIX warning, as it starts from neutral atoms. Every run is a single point at a structure that r²SCAN relaxed in our DFT code, in a cell that a learned potential had quenched. A defect's structure is a minimum from a search about one site. It needn't be the lowest there, nor its charge the stable one. The cell has one defect for about 100 O, and a uniform background cancels any charge. Its O are matched to the perfect film's by the least movement, which also names any vacant site, and a distance from the defect is from the nearest of that site and its H. r²SCAN and LAK are meta-GGAs, and HSE06 is a screened hybrid. A quadrupole coupling, as NMR sees it, is C_Q = eQV_zz/h, where V_zz is the largest principal value in size of the electric field gradient at the nucleus, with the atoms at rest and no spin. η is that tensor's asymmetry, from 0 to 1, and near 1 the sign of C_Q means little. Q is 2.85783 for ²H, −25.58 for ¹⁷O, 772 for ¹¹⁵In, 107 for ⁷¹Ga and 122 for ⁶⁷Zn, in mb (Pyykkö, Mol. Phys. 116, 1328, 2018), the last good to 8%. The cores are frozen, so their polarisation is left out. The atoms described are any H, any hydroxyl's O, the nearest metal to any H on metal and, where electrons are trapped, the nearby metal or pair of metals whose spheres gain most s electrons in r²SCAN. Beside an H, those must also match the metals that hold the electrons in our DFT code. If that leaves no O or no metal, the most changed one is added, which is that within 4 Å whose 1s level the defect moves most, up or down. In, Ga and Zn count as bonded to O within 2.65, 2.35 and 2.5 Å, and to H within 2.45, 2.2 and 2.25, and H to O within 1.3.", "film's_making": "The film is modelled by 8 cubic, periodic and stoichiometric cells of 168 atoms, with no surface and no hydrogen of their own. A learned potential cooled each from a melt, at 10 K/ps from 1,900 to 700 K, at no pressure. r²SCAN relaxed the cells to zero pressure, though a cube keeps a shear stress of about 1 GPa, and aged them: it put a vacancy (neutral, and +2) or a proton at each O, or a hydride beside each metal atom, relaxed, undid that and relaxed again, and kept any form that was over 0.04 eV lower with no O–O or metal–metal bond. A wider search can still find lower ones. A sputtered or ALD film isn't made so, and its structure may differ.", "known_errors": "Against PySCF's r²SCAN with all electrons in 11 small molecules, the gradients at In, Ga and Zn were on average 10 to 12% too small with the usual potentials, and 2 to 4% with semicore ones, which free the next s and p shells. With either they were about 4% too small at O, and 3% too large at H. In four cells of amorphous InGaZnO₄, semicore potentials raised In's by 10%, Ga's by 9% and Zn's by 4%. No value here is corrected for that. In five defects' cells with the usual potentials, a cutoff of 600 eV or four k-points moved an element's in r²SCAN by under 1% on average. No larger cell was tried, and no second code has repeated a film.", "lab_check": "Against seven measured couplings of Zn, Ga and O in crystalline oxides and hydroxides, r²SCAN's median miss was 20%, which misses our bar of 15%, LAK's 20% and HSE06's 18%. r²SCAN's were 20 to 26% too small at three Ga, 43% at the one Zn, and up to 17% too large at three O. With semicore potentials, which we tried afterwards, its median miss was 18%. We found none at In or H, or in a film.", "series": "Quadrupole couplings: pairs of H in oxygen vacancies in amorphous In–Ga–Zn oxide (In:Ga:Zn = 3:1:1)", "cell": {"name": "cell 4, site 144", "atoms_with_no_defect": "In42 Ga14 Zn14 O98", "side_Å": 13.01, "film's_density_g/cm³": 6.27}, "charge": "+2", "hydrogen_is": "one H on metal and a hydroxyl", "metals_about_the_vacant_site_in_the_perfect_film": "InZn3", "atoms_within_4_Å_of_the_defect_or_described_below,_by_their_numbers_in_this_cell,_xyz_in_Å": "the vacant site: 0.61 0.06 0.26; H 167: 0.00 0.00 0.00; H 168: 2.14 -2.68 -0.24; O 94: 3.00 -2.39 -0.59; Zn 57: -0.09 -0.83 -1.55; In 23: -0.70 0.13 1.79; O 143: 1.11 -4.18 0.73; Zn 56: 2.43 -0.10 1.60; Ga 42: 3.37 -4.19 -1.53; Ga 45: 4.20 -2.83 1.10; O 126: 2.83 -1.93 2.07; Zn 64: 3.04 -0.68 -1.57; O 79: 3.90 -4.51 0.36; O 154: -0.75 -2.14 1.37; O 92: 1.06 0.36 2.89; O 125: 3.23 0.57 0.02; O 117: 0.62 2.38 -1.23; O 102: -0.13 -2.80 -1.86; Zn 65: 2.27 2.30 -0.21; O 103: -2.03 -0.68 -1.88; In 9: 0.99 -2.97 2.43; O 75: 2.85 -3.26 -3.07; O 139: 1.46 -0.32 -2.70; O 80: -0.98 2.24 1.94; In 21: -0.75 -3.89 -0.15; O 132: 2.07 -5.52 -1.63; Ga 47: -3.33 -0.26 -0.69; Zn 68: 1.33 1.60 -2.83; In 1: 1.77 -6.16 0.32; O 97: 2.16 3.02 1.61; O 89: 5.61 -1.59 0.62; In 4: 0.85 -3.49 -3.70; O 116: -3.51 1.44 0.13; O 150: -2.47 -0.47 2.95", "nuclei": [{"nucleus": "²H of atom 167", "is": "an H on metal", "neighbours_(and_how_many_O_each_metal_has)": "Zn at 1.76 Å (3 O), In at 1.93 Å (4 O); nearest O at 2.65 and 2.75 Å", "C_Q_MHz": {"r²SCAN": 0.06, "LAK": 0.062, "HSE06": 0.063}, "η": {"r²SCAN": 0.14, "LAK": 0.15, "HSE06": 0.14}}, {"nucleus": "²H of atom 168", "is": "a hydroxyl's H", "neighbours_(and_how_many_O_each_metal_has)": "nearest O at 0.978 and 2.06 Å; its O has Zn at 1.97 Å (4 O), Ga at 2.07 Å (5 O), Ga at 2.11 Å (5 O)", "C_Q_MHz": {"r²SCAN": 0.26, "LAK": 0.26, "HSE06": 0.262}, "η": {"r²SCAN": 0.02, "LAK": 0.02, "HSE06": 0.02}}, {"nucleus": "¹⁷O of atom 94", "is": "a hydroxyl's O", "neighbours_(and_how_many_O_each_metal_has)": "Zn at 1.97 Å (4 O), Ga at 2.07 Å (5 O), Ga at 2.11 Å (5 O); H at 0.978 Å", "from_the_defect_Å": 0.98, "in_the_perfect_film": "Ga at 1.85 Å (4 O), Ga at 1.90 Å (5 O), Zn at 1.95 Å (4 O)", "moved_from_there_Å": 0.79, "in_the_perfect_film_in_r²SCAN": {"C_Q_MHz": 4.18, "η": 0.41}, "C_Q_MHz": {"r²SCAN": -6.01, "LAK": -6.36, "HSE06": -6.0}, "η": {"r²SCAN": 0.45, "LAK": 0.41, "HSE06": 0.45}}, {"nucleus": "⁶⁷Zn of atom 57", "is": "the nearest metal to an H on metal", "neighbours": "O at 1.97, 2.00 and 2.00 Å; H at 1.76 Å; nearest metal In at 3.08 Å", "from_the_defect_Å": 1.76, "in_the_perfect_film": "O at 1.96, 2.03, 2.03 and 2.04 Å; nearest metal Zn at 3.12 Å", "moved_from_there_Å": 0.26, "in_the_perfect_film_in_r²SCAN": {"C_Q_MHz": 20.6, "η": 0.44}, "C_Q_MHz": {"r²SCAN": 20.0, "LAK": 20.2, "HSE06": 20.2}, "η": {"r²SCAN": 0.48, "LAK": 0.48, "HSE06": 0.51}}], "other_atoms_within_4_Å": {"columns": "the atom (and its neighbours), its distance from the defect in Å, C_Q in MHz in the perfect film in r²SCAN, the same here in r²SCAN, LAK and HSE06, and η here in r²SCAN", "rows": ["In 23 (4 O and 1 H, was 5 O) 1.93 -169 82 80 87 0.43", "O 143 (In3) 2.06 5.33 4.12 3.81 4.33 0.72", "Zn 56 (4 O, was 5 O) 2.27 17.8 27.8 28.4 28.2 0.69", "Ga 42 (5 O) 2.34 -13.8 13.2 13.4 13.7 0.86", "Ga 45 (5 O, was 4 O) 2.46 27.6 -14.2 -14.4 -14.9 0.39", "O 126 (In2GaZn) 2.53 2.44 2.72 2.57 2.83 0.89", "Zn 64 (4 O) 2.56 -14.3 8.4 8.5 8.6 0.45", "O 79 (InGa2, was In2Ga2) 2.61 -2.40 3.92 3.75 4.08 0.51", "O 154 (In4) 2.65 2.79 3.51 3.32 3.67 0.69", "O 92 (In2Zn2) 2.68 4.26 5.09 4.83 5.27 0.15", "O 125 (InZn3) 2.69 2.26 1.91 1.87 1.96 0.53", "O 117 (GaZn2) 2.75 4.88 4.35 4.09 4.46 0.70", "O 102 (In3Zn) 2.78 2.62 2.47 2.32 2.52 0.57", "Zn 65 (4 O) 2.83 26.0 22.4 22.8 22.7 0.17", "O 103 (InGaZn) 2.85 4.79 4.19 3.92 4.35 0.76", "In 9 (5 O) 2.92 211 233 231 246 0.37", "O 75 (In2Ga) 2.97 2.47 3.17 2.96 3.37 0.51", "O 139 (Zn4) 3.09 -0.81 -0.72 0.69 -0.74 0.92", "O 80 (In4) 3.12 2.52 -2.55 -2.40 -2.65 0.89", "In 21 (6 O) 3.13 220 240 238 252 0.58", "O 132 (InGaZn) 3.16 4.22 4.53 4.22 4.74 0.09", "Ga 47 (4 O) 3.41 -24.1 -21.0 -21.0 -22.2 0.69", "Zn 68 (3 O, was 4 O) 3.51 25.1 54.1 54.9 54.4 0.25", "In 1 (5 O, was 6 O) 3.55 200 262 260 274 0.47", "O 97 (In2Zn2) 3.61 1.93 -1.47 -1.39 -1.46 0.77", "O 89 (InGaZn, was In2Zn) 3.74 4.88 -4.25 -3.98 -4.52 0.61", "In 4 (5 O) 3.78 167 157 155 165 0.80", "O 116 (In2Ga2) 3.80 3.61 3.83 3.59 3.95 0.22", "O 150 (In3Zn) 3.87 -3.20 -2.98 -2.90 -3.02 0.46"]}, "run_times": ["r²SCAN ground state, with core levels and field gradients, in VASP, 2 runs (168 to 169 atoms): 716 to 842 s each on 16 vCPUs (AMD EPYC, Intel Xeon).", "LAK ground state, with core levels and field gradients, in VASP (169 atoms): 1,112 s on 16 vCPUs (AMD EPYC).", "HSE06 ground state, with core levels and field gradients, in VASP (169 atoms): 3,787 s on 16 vCPUs (AMD EPYC)."]}